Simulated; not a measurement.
{"formula": "YZnGa", "space_group": "P-6m2", "property": "relaxed structure and formation energy", "method": {"name": "r²SCAN", "program": "dft", "known_error": "On alloys and other crystals with few anions or none in our tests, it missed measured formation enthalpies by 0.05 eV per atom and volumes by 1.5% on average. Its competing phases and elements may have used any of our builds. Put on one zero, their energies agreed within 0.13 meV per atom in nine of ten, but about one magnetic run in fifty ended in another state."}, "notes": ["A learned potential took the relaxation's first steps, and DFT finished it. No distortion of lower symmetry was looked for, except any that an order of spins or orbitals brings, so the crystal may be unstable against one.", "The hull is built from a list of measured and predicted phases of these elements, in the same method. Most of those were relaxed by a learned potential and then loosely by DFT, which in a few left the potential's cell as it was.", "In our tests the cohesive energies of 22 transition metals missed by 0.4 eV per atom on average, and a compound carries its elements' errors in proportion.", "The states at the Fermi level are averaged over about 0.1 eV.", "The formation energy is relative to hcp Y (ferromagnetic in r²SCAN, unlike the real metal; the moments lower that metal by about 40 meV per Y atom), hcp Zn and α-Ga."], "caution": "Some of these results are doubtful; see the notes after them.", "values": {"formation_energy_eV_per_atom": -0.638, "energy_above_hull_meV_per_atom": 39, "cohesive_energy_eV_per_atom": 3.45, "band_gap_eV": 0.0, "states_at_fermi_level_per_eV_per_atom": 0.56, "unenhanced_sommerfeld_coefficient_mJ_per_K2_per_mol_of_atoms": 1.33, "density_g_per_cm3": 6.18, "volume_Å3_per_atom": 20.06, "magnetic_order": "none", "dimensions_of_bonding": 3, "is_polar": false, "nearest_neighbours_Å": {"Zn–Ga": 2.51, "Y–Ga": 3.11}, "neighbours": {"Y": "6 Ga at 3.11 Å, 6 Zn at 3.11 Å and 2 Y at 3.68 Å", "Zn": "3 Ga at 2.51 Å and 6 Y at 3.11 Å", "Ga": "3 Zn at 2.51 Å and 6 Y at 3.11 Å"}, "shortest_distances_of_other_pairs_Å": {"Zn–Zn": 3.68, "Ga–Ga": 3.68}, "lowest_mixture_of_other_formulas": [{"formula": "Y3Zn2Ga4", "space_group": "C2/m", "share_of_atoms": 0.5, "formation_energy_eV_per_atom": -0.684, "structure_is_from": "Alexandria"}, {"formula": "Y3Zn4Ga2", "space_group": "C2/m", "share_of_atoms": 0.5, "formation_energy_eV_per_atom": -0.582, "structure_is_from": "Alexandria"}], "energy_above_that_mixture_meV_per_atom": -5}, "structure": {"cell": {"a": 4.348, "c": 3.676}, "sites": [["Y", "1a", 0, 0, 0], ["Zn", "1d", "1/3", "2/3", 0.5], ["Ga", "1f", "2/3", "1/3", 0.5]], "relaxed_in": "r²SCAN", "before_relaxation": {"source": "a calculated one from the Alexandria database", "space_group": "P-6m2", "cell": {"a": 4.422, "c": 3.602}, "sites": [["Y", "1a", 0, 0, 0], ["Zn", "1d", "1/3", "2/3", 0.5], ["Ga", "1f", "2/3", "1/3", 0.5]]}}, "notes_on_the_results": {"notes": ["The crystal lies 39 meV per atom above another structure of this formula, one built by analogy with a form of ErZnGa, in space group P6_3mc. That structure has a formation energy of −0.677 eV per atom and 19.9 Å³ per atom, and is listed with 6 atoms in its primitive cell. On its own mesh of k-points, that structure's gap is zero in r²SCAN.", "Another structure of this formula, one from the Materials Project in space group P6_3/mmc, lies 14 meV per atom below the crystal.", "No lower state came from starting with parallel or opposed spins."]}, "run_times": {"relaxation_and_ground_state": ["The learned potential PET-MAD, first guess at the structure, which DFT may not use (3 atoms): 11 s on 4 vCPUs (Intel Xeon).", "r²SCAN single point, 9 runs: from 4 s (3 atoms, 640 k-points, light settings) to 19 s (6 atoms, 384 k-points, spin-polarised, light settings) on 4 vCPUs (Intel Xeon), summing to 87 s.", "r²SCAN relaxation (3 atoms, 810 k-points, 4 steps): 7 s on 4 vCPUs (Intel Xeon).", "r²SCAN relaxation (3 atoms, 4,050 k-points, 5 steps): 6 s on 16 vCPUs (AMD EPYC).", "r²SCAN single point with band energies (3 atoms, 891 k-points, bands at 282 k-points): 15 s on 4 vCPUs (Intel Xeon).", "Together these used 9.6 vCPU-minutes."]}}